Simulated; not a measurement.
{"title": "The resistivity that dilute B adds to RuAl", "method": "Plane-wave PAW DFT in our DFT code, at 570 eV with a Fermi–Dirac smearing of 0.1 eV. In a small cell of 64 sites, r²SCAN relaxed each defect from one or more shaken starts with no symmetry, and the lowest end was searched for lower electronic and magnetic states in each functional but LAK, which is run without spin, and only where r²SCAN finds no moment. A moment that gains under 0.01 eV is dropped. That form, and up to two within 0.2 eV of it, were then relaxed with their symmetry held in a large cell of 216 sites at the crystal's own lattice, which chose between them. The resistivity is that of a lone defect in the infinite metal, to all orders in the large cell's self-consistent potential (on 3×3×3 k-points), and is averaged over its equivalent sites and orientations. One at.% is one defect for each 100 of the crystal's atoms. At the Ru site, a separate search in that small cell began with the guest in holes beside the empty site, or in the place of an unlike neighbour that had moved onto it. A few of its lowest new ends were further starts, and were ranked in the large cell too. One is taken if it's lower by about 0.02 eV or more. At the Ru site, a lower form of another sort, with the guest well off that site or a host atom off its own, is given separately, as a pair. Its gain is from the final runs, while the energies of the next lowest ends are the relaxations', so the two can differ. PBEsol, RPBE and LAK take the same structure, scaled to their own volume of the crystal. It's the cold, dilute limit, with no phonons, clusters or Kondo effect, and with no spin–orbit coupling unless that is named.", "our tests": "In our r²SCAN tests on about ten symmetric defects in six good metals, a denser mesh or a smearing of 0.04 eV changed the resistivity by at most 2%, and a cell of half the size by at most 4% (or 5% for one very weak scatterer). On 28 impurities' places, about twice as many fresh starts of the same kinds found nothing lower by more than about 0.01 eV, but other kinds of start often did. The functionals' spread is no bound on the error. Every guest between the sites also had a separate search, which began with it in a host atom's place. That found a lower form for about one in twelve, all in compounds, and their records give that form or tell of it. About half of all the guests between the sites also had a wider search in VASP, which led to a form lower than ours for about 4% of them, so some of the rest probably have one too. Where H, B, C, N, O, F, P, S, Cl or Ar stands for a host atom, it was also searched from farther off that site. That found a lower form or pair at about one site in five, as their records say. Other guests had that search only in a few roomy hosts. About 600 of the searched sites also had a wider search in VASP, which led to a still lower form or pair at about 4% of them, so some of the rest probably have one too.", "lab check": "This method passed its lab check on elemental metals. The main method differed from the measured residual resistivities of 67 solutes and vacancies, in 12 elemental metals, by 30% on average, where our limit for passing is 35%. The 6 vacancies were off by a factor of 1.6 on average (5 too high), and the 12 solutes in cobalt by a factor of 1.6 on average (11 too low). The worst was a magnetic solute, too low by a factor of 4.9 in r²SCAN, but within a quarter in three other functionals. The main method differed from 6 less certain values, among them Ru's only two, by a factor of 2.3 on average. We found no measurement for Rh, Ir or a compound.", "host": {"formula": "RuAl", "structure": "CsCl type", "space group": "Pm-3m (221)", "a, b and c in r²SCAN, Å": [2.984, 2.984, 2.984]}, "defects": [{"defect": "B between the sites", "the added resistivity in the dilute limit, in µΩ·cm per at.%, as a mean over directions": {"r²SCAN": 2.92, "PBEsol": 2.79, "RPBE": 2.89, "LAK": 3.17}, "the methods' range, as % of their mean": 13, "that resistivity from the small cell, in r²SCAN": {"relaxed": 3.2}, "the relaxed defect, in r²SCAN": {"nearest atoms' distances from it, Å (and those of their sites in the perfect crystal)": ["2 Al at 1.97 (1.49)", "4 Ru at 2.04 (2.11)"], "largest move of a host atom, Å": 0.48, "swelling of the crystal at a fixed number of sites, Å³, from the stress": 10.4, "Bader charge, e": -1.05, "host atoms' median Bader charges, e": {"Ru": -2.12, "Al": 2.12}}, "search": {"starts": 5, "of which ended in this form": 4, "next lowest ends, in r²SCAN": [{"eV higher, in the small cell": 1.63, "nearest atoms": {"Ru": 2, "Al": 4}, "shortest distance, Å": 1.84}]}}, {"defect": "B bound to a vacancy on the Ru site", "the added resistivity in the dilute limit, in µΩ·cm per at.%, as a mean over directions": {"r²SCAN": 9.56, "PBEsol": 9.46, "RPBE": 9.66, "LAK": 9.82}, "the methods' range, as % of their mean": 4, "that resistivity from the small cell, in r²SCAN": {"relaxed": 10.1, "with the host's atoms left on their sites": 8.25}, "the relaxed defect, in r²SCAN": {"nearest atoms' distances from it, Å (and those of their sites in the perfect crystal)": ["2 Ru at 2.10 (2.37)", "2 Al at 2.15 (1.84)"], "largest move of a host atom, Å": 0.3, "distance from the site's middle, Å": 1.03, "swelling of the crystal at a fixed number of sites, Å³, from the stress": 2.1, "Bader charge, e": -0.76, "host atoms' median Bader charges, e": {"Ru": -2.12, "Al": 2.12}}, "search": {"starts": 6, "of which ended in this form": 6}, "notes_on_the_results": {"doubts": ["In r²SCAN it's only metastable, since the same atoms are 0.70 eV lower as a pair: B on one of Al's sites, near Al on the Ru site."]}}, {"defect": "B on the Al site", "the added resistivity in the dilute limit, in µΩ·cm per at.%, as a mean over directions": {"r²SCAN": 3.98, "PBEsol": 3.63, "RPBE": 3.75, "LAK": 4.62}, "the methods' range, as % of their mean": 25, "that resistivity from the small cell, in r²SCAN": {"relaxed": 4.3, "with the host's atoms left on their sites": 0.701}, "the relaxed defect, in r²SCAN": {"nearest atoms' distances from it, Å (and those of their sites in the perfect crystal)": ["8 Ru at 2.43 (2.58)"], "largest move of a host atom, Å": 0.16, "swelling of the crystal at a fixed number of sites, Å³, from the stress": -7.0, "Bader charge, e": -0.2, "host atoms' median Bader charges, e": {"Ru": -2.12, "Al": 2.11}}, "search": {"starts": 6, "of which ended in this form": 6}}], "lower pairs": [{"defect": "B on one of Al's sites, near Al on the Ru site", "the added resistivity in the dilute limit, in µΩ·cm per at.%, as a mean over directions": {"r²SCAN": 10.5, "PBEsol": 10.4, "RPBE": 10.5, "LAK": 10.9}, "the methods' range, as % of their mean": 5, "its energy less that of B bound to a vacancy on the Ru site, which has the same atoms, eV": {"r²SCAN": -0.7, "PBEsol": -0.76, "RPBE": -0.57}, "that resistivity from the small cell, in r²SCAN": {"relaxed": 10.1}, "the relaxed defect, in r²SCAN": {"nearest atoms' distances from it, Å (and those of their sites in the perfect crystal)": ["1 Ru at 2.17 (2.22)", "3 Ru at 2.37 (2.49)", "3 Ru at 2.51 (2.73)"], "largest move of a host atom, Å": 2.46, "distance from the site's middle, Å": 2.95, "its distance from the nearest site, which is Al's, Å": 0.36, "host atoms that moved over 1 Å": ["Al by 2.46 Å, to 0.13 Å from the nearest site, which is Ru's"], "swelling of the crystal at a fixed number of sites, Å³, from the stress": -4.1, "Bader charge, e": -0.23, "host atoms' median Bader charges, e": {"Ru": -2.12, "Al": 2.11}}, "search": {"starts": 7, "of which ended in this form": 1, "next lowest ends, in r²SCAN": [{"eV higher, in the large cell": 0.71, "nearest atoms": {"Ru": 2, "Al": 2}, "shortest distance, Å": 2.1}]}}], "where it sits": {"about": "Each place's energy over the lowest one's, in eV, with any host atom that it replaces returned to the crystal. Vibrations are left out, and this doesn't say how much dissolves. Those of the lower pairs that have a displaced host atom are left out of all this, and can be the lowest near a bound. The energies depend on the host's chemical potentials, and are given at the two outer bounds, where one of its own point defects costs nothing. A compound that forms a second phase first can stop an eV or more short of either. A functional is left out if those defects lack it, or if in it they would form by themselves. A place that is lowest at both bounds is lowest at any composition, and otherwise these don't settle it.", "at the bound that is rich in Ru": {"between the sites": {"r²SCAN": 0.24, "PBEsol": 0.59, "RPBE": 0.31}, "bound to a vacancy on the Ru site": {"r²SCAN": 2.12, "PBEsol": 2.61, "RPBE": 2.21}, "on the Al site": {"r²SCAN": 0.0, "PBEsol": 0.0, "RPBE": 0.0}}, "at the bound that is rich in Al": {"between the sites": {"r²SCAN": 0.0, "PBEsol": 0.0, "RPBE": 0.0}, "bound to a vacancy on the Ru site": {"r²SCAN": 0.93, "PBEsol": 0.89, "RPBE": 0.86}, "on the Al site": {"r²SCAN": 0.71, "PBEsol": 0.54, "RPBE": 0.73}}, "halfway between those": {"between the sites": {"r²SCAN": 0.0, "PBEsol": 0.02, "RPBE": 0.0}, "bound to a vacancy on the Ru site": {"r²SCAN": 1.41, "PBEsol": 1.48, "RPBE": 1.38}, "on the Al site": {"r²SCAN": 0.24, "PBEsol": 0.0, "RPBE": 0.21}}}, "series": ["The resistivity of B between the sites in conductors for wiring", "The resistivity of foreign atoms between the sites of RuAl", "The resistivity of B in place of an atom in conductors for wiring", "The resistivity of foreign atoms on the Ru site of RuAl", "The resistivity of foreign atoms on the Al site of RuAl", "The resistivity of B paired with a vacancy or a displaced atom in conductors for wiring"], "structures, in r²SCAN": {"crystal": {"primitive vectors, Å": [[2.9836, 0.0, 0.0], [0.0, 2.9836, 0.0], [0.0, 0.0, 2.9836]], "atoms, Å": ["Ru 0 0 0", "Al 1.4918 1.4918 1.4918"], "supercell, in primitive vectors": [[3, 3, 3], [-3, 3, -3], [-3, -3, 3]]}, "B between the sites": {"place in the crystal, Å": [0.0, 1.492, 1.492], "nearest atoms, from there": ["B 0 0 0", "Al -1.972 0 0", "Al 1.972 0 0", "Ru 0 -1.445 -1.445", "Ru 0 -1.445 1.445", "Ru 0 1.445 -1.445", "Ru 0 1.445 1.445", "Al -1.527 0 2.978", "Al -1.527 2.978 0", "Al 1.527 0 2.978", "Al 1.527 0 -2.978", "Al 1.527 2.978 0", "Al 1.527 -2.978 0", "Al -1.527 -2.978 0", "Al -1.527 0 -2.978", "Ru 3.058 -1.534 -1.534", "Ru 3.058 1.534 -1.534", "Ru 3.058 -1.534 1.534", "Ru -3.058 -1.534 -1.534", "Ru -3.058 -1.534 1.534", "Ru -3.058 1.534 -1.534", "Ru -3.058 1.534 1.534", "Ru 3.058 1.534 1.534"]}, "B bound to a vacancy on the Ru site": {"place in the crystal, Å": [0.0, 0.0, 0.0], "nearest atoms, from there": ["B 0 0.728 0.728", "Al 1.508 -1.499 -1.499", "Al -1.508 -1.499 -1.499", "Al 1.531 1.476 -1.52", "Al 1.531 -1.52 1.476", "Al -1.531 -1.52 1.476", "Al -1.531 1.476 -1.52", "Ru 0 0.061 2.721", "Ru 0 2.721 0.061", "Al -1.739 1.616 1.616", "Al 1.739 1.616 1.616", "Ru 2.979 0.011 0.011", "Ru -2.979 0.011 0.011", "Ru 0 -0.012 -2.998", "Ru 0 -2.998 -0.012", "Ru 0 2.945 -2.955", "Ru 0 -2.955 2.945", "Ru 0 -2.966 -2.966", "Ru 2.974 -2.98 -0.008", "Ru 2.974 -0.008 -2.98", "Ru -2.974 -2.98 -0.008", "Ru -2.974 -0.008 -2.98", "Ru 0 2.989 2.989", "Ru 3.009 2.986 -0.02", "Ru 3.009 -0.02 2.986", "Ru -3.009 -0.02 2.986", "Ru -3.009 2.986 -0.02"]}, "B on the Al site": {"place in the crystal, Å": [1.492, 1.492, 1.492], "nearest atoms, from there": ["B 0 0 0", "Ru 1.401 -1.401 -1.401", "Ru 1.401 1.401 -1.401", "Ru 1.401 -1.401 1.401", "Ru -1.401 -1.401 -1.401", "Ru -1.401 -1.401 1.401", "Ru -1.401 1.401 -1.401", "Ru -1.401 1.401 1.401", "Ru 1.401 1.401 1.401", "Al 3.062 0 0", "Al -3.062 0 0", "Al 0 0 3.062", "Al 0 0 -3.062", "Al 0 3.062 0", "Al 0 -3.062 0", "Al 0 2.967 -2.967", "Al 0 -2.967 2.967", "Al 0 -2.967 -2.967", "Al 2.967 2.967 0", "Al 2.967 -2.967 0", "Al 2.967 0 2.967", "Al 2.967 0 -2.967", "Al -2.967 0 2.967", "Al -2.967 2.967 0", "Al 0 2.967 2.967", "Al -2.967 -2.967 0", "Al -2.967 0 -2.967"]}, "B on one of Al's sites, near Al on the Ru site": {"place of the site that lost its atom, Å": [0.0, 0.0, 0.0], "nearest atoms, from there": ["Al 0.074 -0.074 -0.074", "Al -1.55 1.55 1.55", "Al 1.561 1.55 1.55", "Al -1.55 -1.561 1.55", "Al -1.55 1.55 -1.561", "Al 1.558 1.631 -1.558", "Al 1.558 -1.558 1.631", "Al -1.631 -1.558 -1.558", "Ru 2.751 -0.093 -0.093", "Ru 0.093 -0.093 -2.751", "Ru 0.093 -2.751 -0.093", "Ru -2.906 0.005 0.005", "Ru -0.005 0.005 2.906", "Ru -0.005 2.906 0.005", "B 1.702 -1.702 -1.702", "Ru 0.082 -2.922 -2.922", "Ru 2.922 -2.922 -0.082", "Ru 2.922 -0.082 -2.922", "Ru -2.986 -0.001 2.986", "Ru -2.986 2.986 -0.001", "Ru 0.001 2.986 2.986", "Ru -0.004 2.983 -2.99", "Ru -0.004 -2.99 2.983", "Ru 2.99 2.983 0.004", "Ru 2.99 0.004 2.983", "Ru -2.983 -2.99 0.004", "Ru -2.983 0.004 -2.99", "Al 1.49 -4.51 -1.49", "Al 1.49 -1.49 -4.51", "Al 4.51 -1.49 -1.49", "Ru 2.954 -2.954 -2.954"]}}, "run_times": ["r²SCAN relaxation of the perfect crystal in our DFT code (2 atoms): 7 s on 8 vCPUs (AMD EPYC).", "r²SCAN relaxations from several starts, without symmetry, in our DFT code, 4 runs (64 to 65 atoms): 396 to 1,540 s each on 16 vCPUs (AMD EPYC, Intel Xeon, Intel Xeon 6975P-C).", "r²SCAN search for lower electronic states in our DFT code, 4 runs (64 to 65 atoms): 390 to 1,134 s each on 16 vCPUs (AMD EPYC, AMD EPYC 9755, Intel Xeon).", "PBEsol stresses of the perfect crystal, for its volume, in our DFT code (2 atoms): 9 s on 8 vCPUs (AMD EPYC).", "PBEsol search for lower electronic states in our DFT code, 4 runs (64 to 65 atoms): 77 to 576 s each on 16 vCPUs (AMD EPYC, AMD EPYC 9R45, Intel Xeon).", "RPBE stresses of the perfect crystal, for its volume, in our DFT code (2 atoms): 11 s on 8 vCPUs (AMD EPYC).", "RPBE search for lower electronic states in our DFT code, 4 runs (64 to 65 atoms): 88 to 319 s each on 16 vCPUs (AMD EPYC, Intel Xeon, Intel Xeon 6975P-C).", "r²SCAN relaxation in our DFT code, 4 runs (216 to 217 atoms): 120 to 385 s each on 16 vCPUs (AMD EPYC, Intel Xeon, Intel Xeon 6975P-C).", "r²SCAN residual resistivity in our DFT code, 10 runs (64 to 217 atoms): 32 to 621 s each on 16 vCPUs (AMD EPYC, Intel Xeon, Intel Xeon 6975P-C, Intel Xeon Platinum 8488C).", "PBEsol residual resistivity in our DFT code, 4 runs (216 to 217 atoms): 143 to 583 s each on 16 vCPUs (AMD EPYC, Intel Xeon, Intel Xeon 6975P-C).", "RPBE residual resistivity in our DFT code, 4 runs (216 to 217 atoms): 215 to 545 s each on 16 vCPUs (AMD EPYC, Intel Xeon 6975P-C, Intel Xeon Platinum 8375C).", "LAK stresses of the perfect crystal, for its volume, in our DFT code (2 atoms): 10 s on 8 vCPUs (AMD EPYC).", "LAK residual resistivity in our DFT code, 4 runs (216 to 217 atoms): 177 to 924 s each on 16 vCPUs (AMD EPYC, Intel Xeon).", "r²SCAN single point on the perfect supercell in our DFT code, 2 runs (64 to 216 atoms): 7 to 19 s each on 16 vCPUs (AMD EPYC).", "PBEsol single point on the perfect supercell in our DFT code (216 atoms): 16 s on 16 vCPUs (AMD EPYC).", "RPBE single point on the perfect supercell in our DFT code (216 atoms): 19 s on 16 vCPUs (AMD EPYC).", "r²SCAN stresses of the perfect crystal, for its volume, in our DFT code (2 atoms): 10 s on 8 vCPUs (AMD EPYC)."]}